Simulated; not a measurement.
{"formula": "BiVO4", "space_group": "I4_1/a", "property": "the band gap in LAK, TASK, mTASK or HLE17, semilocal stand-ins for a hybrid", "method": {"name": "a meta-GGA made for gaps, starting from the crystal as relaxed in r²SCAN", "program": "VASP 6.6.1", "settings": {"functional": "HLE17"}, "run_in": "HLE17", "in_general": "Each meta-GGA is self-consistent on the ground state's structure and magnetic order, without spin–orbit coupling. In our tests against measured gaps, mean errors for s–p semiconductors and wide-gap insulators were: TASK +0.1 and −0.5 eV, mTASK +0.4 and +0.5, LAK −0.2 and −2.4, HLE17 −0.3 and −1.7, and r²SCAN −0.6 and −2.5. All were low for oxides with empty d shells, and TASK averaged −0.7 in oxides and fluorides. VASP gives the levels, and our own scripts find the band edges. Any check in GPAW calls Libxc through a wrapper of our own for LAK and HLE17, and makes some of its PAW files afresh.", "caveats": ["HLE17's authors scaled its exchange and correlation empirically, partly to match semiconductors' measured band gaps, and this crystal may have been among those used."]}, "values": {"band_gap_in_HLE17_in_eV": 2.29, "excess_of_the_least_direct_gap_over_the_band_gap_in_HLE17_in_eV": 0.06}, "structure": {"origin_choice": 2, "cell": {"a": 5.121, "c": 11.624}, "sites": [["Bi", "4a", 0, 0.25, 0.125], ["V", "4b", 0, 0.25, 0.625], ["O", "16f", 0.1391, -0.001, 0.2963]], "relaxed_in": "r²SCAN", "starting_structure": "a calculated one from the Materials Project"}, "notes_on_the_results": {"notes": ["Band gap in HLE17, by VASP, on the structure that r²SCAN gave: 2.29 eV, indirect, from a point near k = (0.31, 0.36, 0) to a point near k = (0.09, 0.48, 0.06). The least direct gap is 2.35 eV, at a point near k = (0.12, 0.45, 0). Here k is in the reciprocal axes of the conventional cell.", "Band gap in r²SCAN itself, by our DFT code in the ground state: 2.42 eV, indirect, from a point near k = (0.32, 0.35, 0) to a point near k = (0.09, 0.5, 0)."]}, "run_times": {"this_calculation": ["VASP, HLE17 ground state and band-edge search (12 atoms, 75 k-points): 5.7 min on 16 vCPUs (Intel Xeon)."]}}